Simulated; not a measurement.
{"series": "A molecule breaks one of a surface atom's bonds (the etchant: HF; the proton's relay: H₂O; the surface: Ge(110), with one H on each top Ge atom; the site: 1; the atom's end groups at first: F; the kind of bond: one to the solid; the earlier steps' gas: HF)", "what_changes": "the number of earlier steps on that atom, and where an atom has unlike bonds the one that breaks", "about": "These values are gathered from the members' own records, and the series may have further members that aren't given here. A pair of members is compared in the methods that have both. The methods disagree on it if two put it in opposite orders, each by more than any stated margin, and it's otherwise too close to tell if one is within that margin. Signs are counted likewise. A percentage is null where the mean size is within the margin. Agreement between methods doesn't show that they're right.", "quantities": [{"quantity": "the barrier from the lowest earlier minimum on the surface to the saddle, in eV", "methods_and_checks": [{"for": ["0, (*Ge)(*GeH)₂GeF, bond to *Ge (a back bond)", "0, (*Ge)(*GeH)₂GeF, bond to *GeH (a chain bond)", "1, (*Ge)(*GeH)GeF₂, bond to *Ge (a back bond)", "1, (*Ge)(*GeH)GeF₂, bond to *GeH (a chain bond)"], "about": "Plane-wave PAW DFT on slabs in VASP 6.6.1, with no zero-point terms. A learned potential proposed the structures, r²SCAN+rVV10 converged them, and any other method is a single point on those. Where 17 saddles from the same search were set against experiments, mostly for small molecules on silicon and metals, r²SCAN+rVV10's energy from the gas was off by 0.38 eV on average (70% of their mean size), and too low in 16. Against seven measured activation energies of eliminations from silanes, halodisilanes and germanes in the gas, r²SCAN+rVV10 with zero-point terms was off by 0.18 eV on average (8%), and missed our mark on the changes between like reactions (0.28 eV off, or about 100% of their mean size). On those molecules ωB97M-V (7%) and CCSD(T) (5%) met our marks. The highest step of one atom's removal didn't predict the measured activation energies of eight whole etches of Si and SiO₂, and missed our mark. Three of those, all by halogens or their atoms, had a stage for which no path to a stable product was found, and the other five were off by 0.8 eV on average (about 80%). These checks, and any counts of repeated searches, are from calculations in our DFT code, another code. The quickest 26 of 28 steps that were searched afresh in both codes had the same sort of outcome, though in one a search found only a part of the path. Their r²SCAN+rVV10 barriers and other energies differed by a mean 0.018 eV (under 2%), and by at most 0.05 eV but for two reaction energies (0.13 and 0.28 eV), whose searches probably found different products. The other 2 weren't compared. RPBE has no dispersion term, so can put a state that dispersion binds, as it does a large adsorbed molecule, far too high. The methods' agreement is therefore also counted without it. A value “on a cluster” is a hybrid's on the slab, corrected to the named method on a cluster that is cut from it, and so isn't independent of that hybrid's."}, {"for": ["2, (*Ge)GeF₃, bond to *Ge (a back bond)"], "about": "Plane-wave PAW DFT on slabs in VASP 6.6.1, with no zero-point terms. A learned potential proposed the structures, r²SCAN+rVV10 converged them, and any other method is a single point on those. Where 17 saddles from the same search were set against experiments, mostly for small molecules on silicon and metals, r²SCAN+rVV10's energy from the gas was off by 0.38 eV on average (70% of their mean size), and too low in 16. Against seven measured activation energies of eliminations from silanes, halodisilanes and germanes in the gas, r²SCAN+rVV10 with zero-point terms was off by 0.18 eV on average (8%), and missed our mark on the changes between like reactions (0.28 eV off, or about 100% of their mean size). On those molecules ωB97M-V (7%) and CCSD(T) (5%) met our marks. The highest step of one atom's removal didn't predict the measured activation energies of eight whole etches of Si and SiO₂, and missed our mark. Three of those, all by halogens or their atoms, had a stage for which no path to a stable product was found, and the other five were off by 0.8 eV on average (about 80%). These checks, and any counts of repeated searches, are from calculations in our DFT code, another code. The quickest 26 of 28 steps that were searched afresh in both codes had the same sort of outcome, though in one a search found only a part of the path. Their r²SCAN+rVV10 barriers and other energies differed by a mean 0.018 eV (under 2%), and by at most 0.05 eV but for two reaction energies (0.13 and 0.28 eV), whose searches probably found different products. The other 2 weren't compared. RPBE has no dispersion term, so can put a state that dispersion binds, as it does a large adsorbed molecule, far too high. The methods' agreement is therefore also counted without it."}], "members": [{"member": "0, (*Ge)(*GeH)₂GeF, bond to *Ge (a back bond)", "note": "Its own record lists a doubt.", "r²SCAN+rVV10": 1.85, "HSE06-D3(BJ)": 1.97, "rev-vdW-DF2": 1.72, "RPBE": 2.11, "ωB97M-V on a cluster": 1.95}, {"member": "0, (*Ge)(*GeH)₂GeF, bond to *GeH (a chain bond)", "r²SCAN+rVV10": 2.2, "HSE06-D3(BJ)": 2.55, "rev-vdW-DF2": 2.14, "RPBE": 2.55, "ωB97M-V on a cluster": 2.65}, {"member": "1, (*Ge)(*GeH)GeF₂, bond to *Ge (a back bond)", "note": "Other bonds changed too, so its value isn't this step's. Earlier steps pressed their atoms into a tight place, and the value includes the relief of any strain there."}, {"member": "1, (*Ge)(*GeH)GeF₂, bond to *GeH (a chain bond)", "note": "Earlier steps pressed their atoms into a tight place, and the value includes the relief of any strain there.", "r²SCAN+rVV10": 1.58, "HSE06-D3(BJ)": 1.82, "rev-vdW-DF2": 1.5, "RPBE": 1.9, "ωB97M-V on a cluster": 1.89}, {"member": "2, (*Ge)GeF₃, bond to *Ge (a back bond)", "note": "Its value was withheld. Earlier steps left its group in a pit, and the value includes the relief of any strain there."}], "agreement": {"margin": 0.03, "all methods but RPBE and ωB97M-V on a cluster": {"on_each_member's_sign": {"agree": 3, "disagree": 0}, "on_each_pair's_order": {"agree": 3, "disagree": 0}}, "all methods": {"on_each_member's_sign": {"agree": 3, "disagree": 0}, "on_each_pair's_order": {"agree": 3, "disagree": 0}}, "HSE06-D3(BJ) against r²SCAN+rVV10": {"on_each_member's_sign": {"agree": 3, "disagree": 0}, "on_each_pair's_order": {"agree": 3, "disagree": 0}, "mean_difference": 0.237, "mean_absolute_difference_as_percent_of_the_mean_size": 12.6, "mean_absolute_difference_in_changes_between_members_as_percent_of_their_mean_size": 37.1}, "rev-vdW-DF2 against r²SCAN+rVV10": {"on_each_member's_sign": {"agree": 3, "disagree": 0}, "on_each_pair's_order": {"agree": 3, "disagree": 0}, "mean_difference": -0.09, "mean_absolute_difference_as_percent_of_the_mean_size": 4.8, "mean_absolute_difference_in_changes_between_members_as_percent_of_their_mean_size": 11.3}, "RPBE against r²SCAN+rVV10": {"on_each_member's_sign": {"agree": 3, "disagree": 0}, "on_each_pair's_order": {"agree": 3, "disagree": 0}, "mean_difference": 0.31, "mean_absolute_difference_as_percent_of_the_mean_size": 16.5, "mean_absolute_difference_in_changes_between_members_as_percent_of_their_mean_size": 14.5}, "ωB97M-V on a cluster against r²SCAN+rVV10": {"on_each_member's_sign": {"agree": 3, "disagree": 0}, "on_each_pair's_order": {"agree": 3, "disagree": 0}, "mean_difference": 0.287, "mean_absolute_difference_as_percent_of_the_mean_size": 15.3, "mean_absolute_difference_in_changes_between_members_as_percent_of_their_mean_size": 56.5}}}, {"quantity": "the largest rise on the whole way from the reactants to the products, any desorption included, in eV", "methods_and_checks": [{"for": ["0, (*Ge)(*GeH)₂GeF, bond to *Ge (a back bond)", "0, (*Ge)(*GeH)₂GeF, bond to *GeH (a chain bond)", "1, (*Ge)(*GeH)GeF₂, bond to *Ge (a back bond)", "1, (*Ge)(*GeH)GeF₂, bond to *GeH (a chain bond)"], "about": "Plane-wave PAW DFT on slabs in VASP 6.6.1, with no zero-point terms. A learned potential proposed the structures, r²SCAN+rVV10 converged them, and any other method is a single point on those. Where 17 saddles from the same search were set against experiments, mostly for small molecules on silicon and metals, r²SCAN+rVV10's energy from the gas was off by 0.38 eV on average (70% of their mean size), and too low in 16. Against seven measured activation energies of eliminations from silanes, halodisilanes and germanes in the gas, r²SCAN+rVV10 with zero-point terms was off by 0.18 eV on average (8%), and missed our mark on the changes between like reactions (0.28 eV off, or about 100% of their mean size). On those molecules ωB97M-V (7%) and CCSD(T) (5%) met our marks. The highest step of one atom's removal didn't predict the measured activation energies of eight whole etches of Si and SiO₂, and missed our mark. Three of those, all by halogens or their atoms, had a stage for which no path to a stable product was found, and the other five were off by 0.8 eV on average (about 80%). These checks, and any counts of repeated searches, are from calculations in our DFT code, another code. The quickest 26 of 28 steps that were searched afresh in both codes had the same sort of outcome, though in one a search found only a part of the path. Their r²SCAN+rVV10 barriers and other energies differed by a mean 0.018 eV (under 2%), and by at most 0.05 eV but for two reaction energies (0.13 and 0.28 eV), whose searches probably found different products. The other 2 weren't compared. RPBE has no dispersion term, so can put a state that dispersion binds, as it does a large adsorbed molecule, far too high. The methods' agreement is therefore also counted without it. A value “on a cluster” is a hybrid's on the slab, corrected to the named method on a cluster that is cut from it, and so isn't independent of that hybrid's."}, {"for": ["2, (*Ge)GeF₃, bond to *Ge (a back bond)"], "about": "Plane-wave PAW DFT on slabs in VASP 6.6.1, with no zero-point terms. A learned potential proposed the structures, r²SCAN+rVV10 converged them, and any other method is a single point on those. Where 17 saddles from the same search were set against experiments, mostly for small molecules on silicon and metals, r²SCAN+rVV10's energy from the gas was off by 0.38 eV on average (70% of their mean size), and too low in 16. Against seven measured activation energies of eliminations from silanes, halodisilanes and germanes in the gas, r²SCAN+rVV10 with zero-point terms was off by 0.18 eV on average (8%), and missed our mark on the changes between like reactions (0.28 eV off, or about 100% of their mean size). On those molecules ωB97M-V (7%) and CCSD(T) (5%) met our marks. The highest step of one atom's removal didn't predict the measured activation energies of eight whole etches of Si and SiO₂, and missed our mark. Three of those, all by halogens or their atoms, had a stage for which no path to a stable product was found, and the other five were off by 0.8 eV on average (about 80%). These checks, and any counts of repeated searches, are from calculations in our DFT code, another code. The quickest 26 of 28 steps that were searched afresh in both codes had the same sort of outcome, though in one a search found only a part of the path. Their r²SCAN+rVV10 barriers and other energies differed by a mean 0.018 eV (under 2%), and by at most 0.05 eV but for two reaction energies (0.13 and 0.28 eV), whose searches probably found different products. The other 2 weren't compared. RPBE has no dispersion term, so can put a state that dispersion binds, as it does a large adsorbed molecule, far too high. The methods' agreement is therefore also counted without it."}], "members": [{"member": "0, (*Ge)(*GeH)₂GeF, bond to *Ge (a back bond)", "note": "Its own record lists a doubt.", "r²SCAN+rVV10": 1.85, "HSE06-D3(BJ)": 1.97, "rev-vdW-DF2": 1.72, "RPBE": 2.11, "ωB97M-V on a cluster": 1.95}, {"member": "0, (*Ge)(*GeH)₂GeF, bond to *GeH (a chain bond)", "r²SCAN+rVV10": 2.2, "HSE06-D3(BJ)": 2.55, "rev-vdW-DF2": 2.14, "RPBE": 2.55, "ωB97M-V on a cluster": 2.65}, {"member": "1, (*Ge)(*GeH)GeF₂, bond to *Ge (a back bond)", "note": "Other bonds changed too, so its value isn't this step's. Earlier steps pressed their atoms into a tight place, and the value includes the relief of any strain there."}, {"member": "1, (*Ge)(*GeH)GeF₂, bond to *GeH (a chain bond)", "note": "Earlier steps pressed their atoms into a tight place, and the value includes the relief of any strain there.", "r²SCAN+rVV10": 1.58, "HSE06-D3(BJ)": 1.82, "rev-vdW-DF2": 1.5, "RPBE": 1.9, "ωB97M-V on a cluster": 1.89}, {"member": "2, (*Ge)GeF₃, bond to *Ge (a back bond)", "note": "Its value was withheld. Earlier steps left its group in a pit, and the value includes the relief of any strain there."}], "agreement": {"margin": 0.03, "all methods but RPBE and ωB97M-V on a cluster": {"on_each_member's_sign": {"agree": 3, "disagree": 0}, "on_each_pair's_order": {"agree": 3, "disagree": 0}}, "all methods": {"on_each_member's_sign": {"agree": 3, "disagree": 0}, "on_each_pair's_order": {"agree": 3, "disagree": 0}}, "HSE06-D3(BJ) against r²SCAN+rVV10": {"on_each_member's_sign": {"agree": 3, "disagree": 0}, "on_each_pair's_order": {"agree": 3, "disagree": 0}, "mean_difference": 0.237, "mean_absolute_difference_as_percent_of_the_mean_size": 12.6, "mean_absolute_difference_in_changes_between_members_as_percent_of_their_mean_size": 37.1}, "rev-vdW-DF2 against r²SCAN+rVV10": {"on_each_member's_sign": {"agree": 3, "disagree": 0}, "on_each_pair's_order": {"agree": 3, "disagree": 0}, "mean_difference": -0.09, "mean_absolute_difference_as_percent_of_the_mean_size": 4.8, "mean_absolute_difference_in_changes_between_members_as_percent_of_their_mean_size": 11.3}, "RPBE against r²SCAN+rVV10": {"on_each_member's_sign": {"agree": 3, "disagree": 0}, "on_each_pair's_order": {"agree": 3, "disagree": 0}, "mean_difference": 0.31, "mean_absolute_difference_as_percent_of_the_mean_size": 16.5, "mean_absolute_difference_in_changes_between_members_as_percent_of_their_mean_size": 14.5}, "ωB97M-V on a cluster against r²SCAN+rVV10": {"on_each_member's_sign": {"agree": 3, "disagree": 0}, "on_each_pair's_order": {"agree": 3, "disagree": 0}, "mean_difference": 0.287, "mean_absolute_difference_as_percent_of_the_mean_size": 15.3, "mean_absolute_difference_in_changes_between_members_as_percent_of_their_mean_size": 56.5}}}, {"quantity": "the saddle's energy from the gas, in eV", "methods_and_checks": [{"for": ["0, (*Ge)(*GeH)₂GeF, bond to *Ge (a back bond)", "0, (*Ge)(*GeH)₂GeF, bond to *GeH (a chain bond)", "1, (*Ge)(*GeH)GeF₂, bond to *Ge (a back bond)", "1, (*Ge)(*GeH)GeF₂, bond to *GeH (a chain bond)"], "about": "Plane-wave PAW DFT on slabs in VASP 6.6.1, with no zero-point terms. A learned potential proposed the structures, r²SCAN+rVV10 converged them, and any other method is a single point on those. Where 17 saddles from the same search were set against experiments, mostly for small molecules on silicon and metals, r²SCAN+rVV10's energy from the gas was off by 0.38 eV on average (70% of their mean size), and too low in 16. Against seven measured activation energies of eliminations from silanes, halodisilanes and germanes in the gas, r²SCAN+rVV10 with zero-point terms was off by 0.18 eV on average (8%), and missed our mark on the changes between like reactions (0.28 eV off, or about 100% of their mean size). On those molecules ωB97M-V (7%) and CCSD(T) (5%) met our marks. The highest step of one atom's removal didn't predict the measured activation energies of eight whole etches of Si and SiO₂, and missed our mark. Three of those, all by halogens or their atoms, had a stage for which no path to a stable product was found, and the other five were off by 0.8 eV on average (about 80%). These checks, and any counts of repeated searches, are from calculations in our DFT code, another code. The quickest 26 of 28 steps that were searched afresh in both codes had the same sort of outcome, though in one a search found only a part of the path. Their r²SCAN+rVV10 barriers and other energies differed by a mean 0.018 eV (under 2%), and by at most 0.05 eV but for two reaction energies (0.13 and 0.28 eV), whose searches probably found different products. The other 2 weren't compared. RPBE has no dispersion term, so can put a state that dispersion binds, as it does a large adsorbed molecule, far too high. The methods' agreement is therefore also counted without it. A value “on a cluster” is a hybrid's on the slab, corrected to the named method on a cluster that is cut from it, and so isn't independent of that hybrid's."}, {"for": ["2, (*Ge)GeF₃, bond to *Ge (a back bond)"], "about": "Plane-wave PAW DFT on slabs in VASP 6.6.1, with no zero-point terms. A learned potential proposed the structures, r²SCAN+rVV10 converged them, and any other method is a single point on those. Where 17 saddles from the same search were set against experiments, mostly for small molecules on silicon and metals, r²SCAN+rVV10's energy from the gas was off by 0.38 eV on average (70% of their mean size), and too low in 16. Against seven measured activation energies of eliminations from silanes, halodisilanes and germanes in the gas, r²SCAN+rVV10 with zero-point terms was off by 0.18 eV on average (8%), and missed our mark on the changes between like reactions (0.28 eV off, or about 100% of their mean size). On those molecules ωB97M-V (7%) and CCSD(T) (5%) met our marks. The highest step of one atom's removal didn't predict the measured activation energies of eight whole etches of Si and SiO₂, and missed our mark. Three of those, all by halogens or their atoms, had a stage for which no path to a stable product was found, and the other five were off by 0.8 eV on average (about 80%). These checks, and any counts of repeated searches, are from calculations in our DFT code, another code. The quickest 26 of 28 steps that were searched afresh in both codes had the same sort of outcome, though in one a search found only a part of the path. Their r²SCAN+rVV10 barriers and other energies differed by a mean 0.018 eV (under 2%), and by at most 0.05 eV but for two reaction energies (0.13 and 0.28 eV), whose searches probably found different products. The other 2 weren't compared. RPBE has no dispersion term, so can put a state that dispersion binds, as it does a large adsorbed molecule, far too high. The methods' agreement is therefore also counted without it."}], "members": [{"member": "0, (*Ge)(*GeH)₂GeF, bond to *Ge (a back bond)", "note": "Its own record lists a doubt.", "r²SCAN+rVV10": 0.9, "HSE06-D3(BJ)": 1.08, "rev-vdW-DF2": 0.83, "RPBE": 1.64, "ωB97M-V on a cluster": 1.11}, {"member": "0, (*Ge)(*GeH)₂GeF, bond to *GeH (a chain bond)", "r²SCAN+rVV10": 1.24, "HSE06-D3(BJ)": 1.66, "rev-vdW-DF2": 1.23, "RPBE": 2.05, "ωB97M-V on a cluster": 1.77}, {"member": "1, (*Ge)(*GeH)GeF₂, bond to *Ge (a back bond)", "note": "Other bonds changed too, so its value isn't this step's. Earlier steps pressed their atoms into a tight place, and the value includes the relief of any strain there."}, {"member": "1, (*Ge)(*GeH)GeF₂, bond to *GeH (a chain bond)", "note": "Earlier steps pressed their atoms into a tight place, and the value includes the relief of any strain there.", "r²SCAN+rVV10": 0.6, "HSE06-D3(BJ)": 0.94, "rev-vdW-DF2": 0.61, "RPBE": 1.47, "ωB97M-V on a cluster": 1.07}, {"member": "2, (*Ge)GeF₃, bond to *Ge (a back bond)", "note": "Its value was withheld. Earlier steps left its group in a pit, and the value includes the relief of any strain there."}], "agreement": {"margin": 0.03, "all methods but RPBE and ωB97M-V on a cluster": {"on_each_member's_sign": {"agree": 3, "disagree": 0}, "on_each_pair's_order": {"agree": 3, "disagree": 0}}, "all methods": {"on_each_member's_sign": {"agree": 3, "disagree": 0}, "on_each_pair's_order": {"agree": 3, "disagree": 0}}, "HSE06-D3(BJ) against r²SCAN+rVV10": {"on_each_member's_sign": {"agree": 3, "disagree": 0}, "on_each_pair's_order": {"agree": 3, "disagree": 0}, "mean_difference": 0.313, "mean_absolute_difference_as_percent_of_the_mean_size": 34.3, "mean_absolute_difference_in_changes_between_members_as_percent_of_their_mean_size": 37.5}, "rev-vdW-DF2 against r²SCAN+rVV10": {"on_each_member's_sign": {"agree": 3, "disagree": 0}, "on_each_pair's_order": {"agree": 3, "disagree": 0}, "mean_difference": -0.0233, "mean_absolute_difference_as_percent_of_the_mean_size": 3.3, "mean_absolute_difference_in_changes_between_members_as_percent_of_their_mean_size": 12.5}, "RPBE against r²SCAN+rVV10": {"on_each_member's_sign": {"agree": 3, "disagree": 0}, "on_each_pair's_order": {"agree": 3, "disagree": 0}, "mean_difference": 0.807, "mean_absolute_difference_as_percent_of_the_mean_size": 88.3, "mean_absolute_difference_in_changes_between_members_as_percent_of_their_mean_size": 20.3}, "ωB97M-V on a cluster against r²SCAN+rVV10": {"on_each_member's_sign": {"agree": 3, "disagree": 0}, "on_each_pair's_order": {"agree": 3, "disagree": 0}, "mean_difference": 0.403, "mean_absolute_difference_as_percent_of_the_mean_size": 44.2, "mean_absolute_difference_in_changes_between_members_as_percent_of_their_mean_size": 50.0}}}, {"quantity": "the adsorption energy, in eV", "methods_and_checks": [{"for": ["0, (*Ge)(*GeH)₂GeF, bond to *Ge (a back bond)", "0, (*Ge)(*GeH)₂GeF, bond to *GeH (a chain bond)", "1, (*Ge)(*GeH)GeF₂, bond to *Ge (a back bond)", "1, (*Ge)(*GeH)GeF₂, bond to *GeH (a chain bond)"], "about": "Plane-wave PAW DFT on slabs in VASP 6.6.1, with no zero-point terms. A learned potential proposed the structures, r²SCAN+rVV10 converged them, and any other method is a single point on those. Where 17 saddles from the same search were set against experiments, mostly for small molecules on silicon and metals, r²SCAN+rVV10's energy from the gas was off by 0.38 eV on average (70% of their mean size), and too low in 16. Against seven measured activation energies of eliminations from silanes, halodisilanes and germanes in the gas, r²SCAN+rVV10 with zero-point terms was off by 0.18 eV on average (8%), and missed our mark on the changes between like reactions (0.28 eV off, or about 100% of their mean size). On those molecules ωB97M-V (7%) and CCSD(T) (5%) met our marks. The highest step of one atom's removal didn't predict the measured activation energies of eight whole etches of Si and SiO₂, and missed our mark. Three of those, all by halogens or their atoms, had a stage for which no path to a stable product was found, and the other five were off by 0.8 eV on average (about 80%). These checks, and any counts of repeated searches, are from calculations in our DFT code, another code. The quickest 26 of 28 steps that were searched afresh in both codes had the same sort of outcome, though in one a search found only a part of the path. Their r²SCAN+rVV10 barriers and other energies differed by a mean 0.018 eV (under 2%), and by at most 0.05 eV but for two reaction energies (0.13 and 0.28 eV), whose searches probably found different products. The other 2 weren't compared. RPBE has no dispersion term, so can put a state that dispersion binds, as it does a large adsorbed molecule, far too high. The methods' agreement is therefore also counted without it. A value “on a cluster” is a hybrid's on the slab, corrected to the named method on a cluster that is cut from it, and so isn't independent of that hybrid's."}, {"for": ["2, (*Ge)GeF₃, bond to *Ge (a back bond)"], "about": "Plane-wave PAW DFT on slabs in VASP 6.6.1, with no zero-point terms. A learned potential proposed the structures, r²SCAN+rVV10 converged them, and any other method is a single point on those. Where 17 saddles from the same search were set against experiments, mostly for small molecules on silicon and metals, r²SCAN+rVV10's energy from the gas was off by 0.38 eV on average (70% of their mean size), and too low in 16. Against seven measured activation energies of eliminations from silanes, halodisilanes and germanes in the gas, r²SCAN+rVV10 with zero-point terms was off by 0.18 eV on average (8%), and missed our mark on the changes between like reactions (0.28 eV off, or about 100% of their mean size). On those molecules ωB97M-V (7%) and CCSD(T) (5%) met our marks. The highest step of one atom's removal didn't predict the measured activation energies of eight whole etches of Si and SiO₂, and missed our mark. Three of those, all by halogens or their atoms, had a stage for which no path to a stable product was found, and the other five were off by 0.8 eV on average (about 80%). These checks, and any counts of repeated searches, are from calculations in our DFT code, another code. The quickest 26 of 28 steps that were searched afresh in both codes had the same sort of outcome, though in one a search found only a part of the path. Their r²SCAN+rVV10 barriers and other energies differed by a mean 0.018 eV (under 2%), and by at most 0.05 eV but for two reaction energies (0.13 and 0.28 eV), whose searches probably found different products. The other 2 weren't compared. RPBE has no dispersion term, so can put a state that dispersion binds, as it does a large adsorbed molecule, far too high. The methods' agreement is therefore also counted without it."}], "members": [{"member": "0, (*Ge)(*GeH)₂GeF, bond to *Ge (a back bond)", "note": "Its own record lists a doubt.", "r²SCAN+rVV10": -0.95, "HSE06-D3(BJ)": -0.89, "rev-vdW-DF2": -0.89, "RPBE": -0.47, "ωB97M-V on a cluster": -0.84}, {"member": "0, (*Ge)(*GeH)₂GeF, bond to *GeH (a chain bond)", "r²SCAN+rVV10": -0.97, "HSE06-D3(BJ)": -0.89, "rev-vdW-DF2": -0.91, "RPBE": -0.5, "ωB97M-V on a cluster": -0.88}, {"member": "1, (*Ge)(*GeH)GeF₂, bond to *Ge (a back bond)", "note": "Its own record lists a doubt. Earlier steps pressed their atoms into a tight place, and the value includes the relief of any strain there.", "r²SCAN+rVV10": -1.05, "HSE06-D3(BJ)": -0.94, "rev-vdW-DF2": -0.95, "RPBE": -0.46, "ωB97M-V on a cluster": -0.83}, {"member": "1, (*Ge)(*GeH)GeF₂, bond to *GeH (a chain bond)", "note": "Earlier steps pressed their atoms into a tight place, and the value includes the relief of any strain there.", "r²SCAN+rVV10": -0.98, "HSE06-D3(BJ)": -0.88, "rev-vdW-DF2": -0.89, "RPBE": -0.43, "ωB97M-V on a cluster": -0.82}, {"member": "2, (*Ge)GeF₃, bond to *Ge (a back bond)", "note": "Its own record lists a doubt. Earlier steps left its group in a pit, and the value includes the relief of any strain there.", "r²SCAN+rVV10": -0.94, "HSE06-D3(BJ)": -0.84, "rev-vdW-DF2": -0.91, "RPBE": -0.49}], "agreement": {"margin": 0.03, "all methods but RPBE and ωB97M-V on a cluster": {"on_each_member's_sign": {"agree": 5, "disagree": 0}, "on_each_pair's_order": {"agree": 4, "disagree": 0, "too_close_to_tell": 6}}, "all methods": {"on_each_member's_sign": {"agree": 5, "disagree": 0}, "on_each_pair's_order": {"agree": 0, "disagree": 2, "too_close_to_tell": 8}}, "HSE06-D3(BJ) against r²SCAN+rVV10": {"on_each_member's_sign": {"agree": 5, "disagree": 0}, "on_each_pair's_order": {"agree": 5, "disagree": 0, "too_close_to_tell": 5}, "mean_difference": 0.09, "mean_absolute_difference_as_percent_of_the_mean_size": 9.2, "mean_absolute_difference_in_changes_between_members_as_percent_of_their_mean_size": 48.0}, "rev-vdW-DF2 against r²SCAN+rVV10": {"on_each_member's_sign": {"agree": 5, "disagree": 0}, "on_each_pair's_order": {"agree": 4, "disagree": 0, "too_close_to_tell": 6}, "mean_difference": 0.068, "mean_absolute_difference_as_percent_of_the_mean_size": 7.0, "mean_absolute_difference_in_changes_between_members_as_percent_of_their_mean_size": 68.0}, "RPBE against r²SCAN+rVV10": {"on_each_member's_sign": {"agree": 5, "disagree": 0}, "on_each_pair's_order": {"agree": 0, "disagree": 2, "too_close_to_tell": 8}, "mean_difference": 0.508, "mean_absolute_difference_as_percent_of_the_mean_size": 51.9, "mean_absolute_difference_in_changes_between_members_as_percent_of_their_mean_size": 144.0}, "ωB97M-V on a cluster against r²SCAN+rVV10": {"on_each_member's_sign": {"agree": 4, "disagree": 0}, "on_each_pair's_order": {"agree": 0, "disagree": 1, "too_close_to_tell": 5}, "mean_difference": 0.145, "mean_absolute_difference_as_percent_of_the_mean_size": 14.7, "mean_absolute_difference_in_changes_between_members_as_percent_of_their_mean_size": 141.9}}}, {"quantity": "the reaction energy, in eV", "methods_and_checks": [{"for": ["0, (*Ge)(*GeH)₂GeF, bond to *Ge (a back bond)", "0, (*Ge)(*GeH)₂GeF, bond to *GeH (a chain bond)", "1, (*Ge)(*GeH)GeF₂, bond to *Ge (a back bond)", "1, (*Ge)(*GeH)GeF₂, bond to *GeH (a chain bond)"], "about": "Plane-wave PAW DFT on slabs in VASP 6.6.1, with no zero-point terms. A learned potential proposed the structures, r²SCAN+rVV10 converged them, and any other method is a single point on those. Where 17 saddles from the same search were set against experiments, mostly for small molecules on silicon and metals, r²SCAN+rVV10's energy from the gas was off by 0.38 eV on average (70% of their mean size), and too low in 16. Against seven measured activation energies of eliminations from silanes, halodisilanes and germanes in the gas, r²SCAN+rVV10 with zero-point terms was off by 0.18 eV on average (8%), and missed our mark on the changes between like reactions (0.28 eV off, or about 100% of their mean size). On those molecules ωB97M-V (7%) and CCSD(T) (5%) met our marks. The highest step of one atom's removal didn't predict the measured activation energies of eight whole etches of Si and SiO₂, and missed our mark. Three of those, all by halogens or their atoms, had a stage for which no path to a stable product was found, and the other five were off by 0.8 eV on average (about 80%). These checks, and any counts of repeated searches, are from calculations in our DFT code, another code. The quickest 26 of 28 steps that were searched afresh in both codes had the same sort of outcome, though in one a search found only a part of the path. Their r²SCAN+rVV10 barriers and other energies differed by a mean 0.018 eV (under 2%), and by at most 0.05 eV but for two reaction energies (0.13 and 0.28 eV), whose searches probably found different products. The other 2 weren't compared. RPBE has no dispersion term, so can put a state that dispersion binds, as it does a large adsorbed molecule, far too high. The methods' agreement is therefore also counted without it. A value “on a cluster” is a hybrid's on the slab, corrected to the named method on a cluster that is cut from it, and so isn't independent of that hybrid's."}, {"for": ["2, (*Ge)GeF₃, bond to *Ge (a back bond)"], "about": "Plane-wave PAW DFT on slabs in VASP 6.6.1, with no zero-point terms. A learned potential proposed the structures, r²SCAN+rVV10 converged them, and any other method is a single point on those. Where 17 saddles from the same search were set against experiments, mostly for small molecules on silicon and metals, r²SCAN+rVV10's energy from the gas was off by 0.38 eV on average (70% of their mean size), and too low in 16. Against seven measured activation energies of eliminations from silanes, halodisilanes and germanes in the gas, r²SCAN+rVV10 with zero-point terms was off by 0.18 eV on average (8%), and missed our mark on the changes between like reactions (0.28 eV off, or about 100% of their mean size). On those molecules ωB97M-V (7%) and CCSD(T) (5%) met our marks. The highest step of one atom's removal didn't predict the measured activation energies of eight whole etches of Si and SiO₂, and missed our mark. Three of those, all by halogens or their atoms, had a stage for which no path to a stable product was found, and the other five were off by 0.8 eV on average (about 80%). These checks, and any counts of repeated searches, are from calculations in our DFT code, another code. The quickest 26 of 28 steps that were searched afresh in both codes had the same sort of outcome, though in one a search found only a part of the path. Their r²SCAN+rVV10 barriers and other energies differed by a mean 0.018 eV (under 2%), and by at most 0.05 eV but for two reaction energies (0.13 and 0.28 eV), whose searches probably found different products. The other 2 weren't compared. RPBE has no dispersion term, so can put a state that dispersion binds, as it does a large adsorbed molecule, far too high. The methods' agreement is therefore also counted without it."}], "members": [{"member": "0, (*Ge)(*GeH)₂GeF, bond to *Ge (a back bond)", "note": "Its own record lists a doubt.", "r²SCAN+rVV10": -0.05, "HSE06-D3(BJ)": 0.13, "rev-vdW-DF2": 0.0, "RPBE": 0.17, "ωB97M-V on a cluster": -0.02}, {"member": "0, (*Ge)(*GeH)₂GeF, bond to *GeH (a chain bond)", "r²SCAN+rVV10": 0.39, "HSE06-D3(BJ)": 0.59, "rev-vdW-DF2": 0.53, "RPBE": 1.02, "ωB97M-V on a cluster": 0.48}, {"member": "1, (*Ge)(*GeH)GeF₂, bond to *Ge (a back bond)", "note": "Its own record lists a doubt. Earlier steps pressed their atoms into a tight place, and the value includes the relief of any strain there. It's to the lowest product found.", "r²SCAN+rVV10": -0.56, "HSE06-D3(BJ)": -0.44, "rev-vdW-DF2": -0.49, "RPBE": -0.59}, {"member": "1, (*Ge)(*GeH)GeF₂, bond to *GeH (a chain bond)", "note": "Earlier steps pressed their atoms into a tight place, and the value includes the relief of any strain there.", "r²SCAN+rVV10": 0.01, "HSE06-D3(BJ)": 0.2, "rev-vdW-DF2": 0.15, "RPBE": 0.61, "ωB97M-V on a cluster": 0.04}, {"member": "2, (*Ge)GeF₃, bond to *Ge (a back bond)", "note": "Its own record lists a doubt. Earlier steps left its group in a pit, and the value includes the relief of any strain there.", "r²SCAN+rVV10": -0.3, "HSE06-D3(BJ)": -0.28, "rev-vdW-DF2": -0.26, "RPBE": -1.2}], "agreement": {"margin": 0.03, "all methods but RPBE and ωB97M-V on a cluster": {"on_each_member's_sign": {"agree": 3, "disagree": 1, "too_close_to_tell": 1}, "on_each_pair's_order": {"agree": 10, "disagree": 0}}, "all methods": {"on_each_member's_sign": {"agree": 3, "disagree": 1, "too_close_to_tell": 1}, "on_each_pair's_order": {"agree": 9, "disagree": 1}}, "HSE06-D3(BJ) against r²SCAN+rVV10": {"on_each_member's_sign": {"agree": 3, "disagree": 1, "too_close_to_tell": 1}, "on_each_pair's_order": {"agree": 10, "disagree": 0}, "mean_difference": 0.142, "mean_absolute_difference_as_percent_of_the_mean_size": 54.2, "mean_absolute_difference_in_changes_between_members_as_percent_of_their_mean_size": 19.5}, "rev-vdW-DF2 against r²SCAN+rVV10": {"on_each_member's_sign": {"agree": 3, "disagree": 0, "too_close_to_tell": 2}, "on_each_pair's_order": {"agree": 10, "disagree": 0}, "mean_difference": 0.088, "mean_absolute_difference_as_percent_of_the_mean_size": 33.6, "mean_absolute_difference_in_changes_between_members_as_percent_of_their_mean_size": 13.1}, "RPBE against r²SCAN+rVV10": {"on_each_member's_sign": {"agree": 3, "disagree": 1, "too_close_to_tell": 1}, "on_each_pair's_order": {"agree": 9, "disagree": 1}, "mean_difference": 0.104, "mean_absolute_difference_as_percent_of_the_mean_size": 181.7, "mean_absolute_difference_in_changes_between_members_as_percent_of_their_mean_size": 167.0}, "ωB97M-V on a cluster against r²SCAN+rVV10": {"on_each_member's_sign": {"agree": 1, "disagree": 0, "too_close_to_tell": 2}, "on_each_pair's_order": {"agree": 3, "disagree": 0}, "mean_difference": 0.05, "mean_absolute_difference_as_percent_of_the_mean_size": 33.3, "mean_absolute_difference_in_changes_between_members_as_percent_of_their_mean_size": 13.6}}}]}